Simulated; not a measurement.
{"step": "PtI* → Pt* + I*", "face": "PtSi(011)", "about": "Part of a network of reactions for the thermal atomic layer deposition of PtSi on itself. The slab was cut from the crystal at rev-vdW-DF2's lattice (a = 5.657, b = 3.626, c = 5.967 Å), and is 8.2 Å thick, with its lowest 50% of atoms held and Si outermost. In rev-vdW-DF2 it had the lowest surface energy of 37 endings of 9 low-index faces that aren't polar, each in its smallest cell, at chemical potentials midway between those of the film's equilibria with its two neighbouring solids. In rev-vdW-DF2's tests of this slab with Cl, CO and an adatom, a finer k-mesh than the energies' moved an energy of adsorption by up to 0.02 eV (1.4%), and more held layers by 0.11 eV (9.7%), where the percentages are of those energies' mean size.", "method": "Plane-wave PAW DFT in our DFT code. rev-vdW-DF2 made the structures and vibrations, from starts that learned potentials proposed, and r²SCAN+rVV10, optB88-vdW and RPBE are single points on those structures. optB88-vdW is close kin to rev-vdW-DF2, so their agreement shows little, and RPBE has no dispersion, so it binds large fragments too weakly. A star marks what is adsorbed. Each fragment is alone in its cell on a clean face, where a film that grows is crowded and rough. Energies are electronic, with no zero-point energy unless they say so. The slab is Pt48Si48, with its lowest 48 atoms held, in a cell of 1.58 nm² by 25 Å, with a dipole correction. Its k-mesh is 2×2 shifted for structures and 2×2 shifted for energies, which are extrapolated from a Gaussian smearing of 0.2 eV. Each energy had a search for lower electronic states. rev-vdW-DF2's also tested for a magnet, and the other methods have spin only where it found one. Wavenumbers are with the slab held still, so by the reduced mass the stretch of a bond to one of its atoms is too low, by up to about half where that atom is much the lighter. Reactants and products are each at their lowest found, and apart, from runs that aren't among those timed here. Atoms count as bonded within 1.22 times the sum of their covalent radii plus 0.1 Å, and hollows of different stacking aren't told apart.", "search": "The learned potential PET-MAD began 18 scans and 40 guesses with the bonds half made, and refined the lowest, which it also tried at 24 other places. Another learned potential climbed from 32 copies of the lowest tops. DFT tried 4 of the lowest paths, and a lower one may exist. Moves between sites and conformers are taken to be faster than the step. One calculator jumped between all these structures, which is the likely cause of any warning on its trajectory's energy.", "known_errors": ["Against 15 barriers of small molecules on Ru, Rh, Ir and NiAl, derived from measurements (three are those of functionals that match molecular beams, one of them RPBE), the mean absolute error was 0.41 eV (46% of the mean size) in rev-vdW-DF2, 0.50 (55%) in r²SCAN+rVV10, 0.35 (39%) in optB88-vdW and 0.16 (18%) in RPBE. On average rev-vdW-DF2 put the 7 from the gas 0.56 eV (77%) too low, the 5 splittings on the surface 0.29 eV (31%) too low and the 3 recombinations 0.28 eV (22%) too high. In rev-vdW-DF2, 29 differences between them of over 0.2 eV (0.87 on average) were 58% off, and 86% had the right sign. So rev-vdW-DF2 missed our pass mark (0.2 eV and 25%, with differences under 50% off and 85% right in sign). RPBE met it. Trends between faces are barely tested. No measured case had a halogen, a precursor or a large ligand, or was on Mo or a silicide.", "In all 26 whole reactions that were checked against tabulated enthalpies (of metal halides, carbonyls and RuO₄), all four methods put the way from the gaseous precursor to the film too far uphill, by a mean 1.6 to 1.9 eV a molecule (47% to 57% of the mean size). Their spread doesn't show this error, and how it's shared among the steps is unknown.", "A random 162 steps were searched again on PET-MAD alone, about three times as hard and from another seed. In rev-vdW-DF2 its top was over 0.1 eV lower (about 14% of a typical barrier) in 24, and that much higher in 11. Only 10 of the lower ones were converged saddles that lead to the products, and those were at most 0.5 eV lower.", "As a test of the program alone, VASP made r²SCAN+rVV10 single points on the same structures for 1099 steps of smaller fragments without spin. Its barriers differed from our DFT code's by a mean 0.004 eV (0.6% of their mean size), and by at most 0.03."], "outcome": "The top is a saddle that was converged on DFT's forces, with a negative curvature along its mode. DFT relaxations from its two sides gave the structures before and after it. Those could stop at 0.05 eV/Å, so either may be a shelf and no true minimum.", "top_above_the_reactants_eV": {"rev-vdW-DF2": 0.22, "r²SCAN+rVV10": 0.2, "optB88-vdW": 0.24, "RPBE": 0.61, "range": "0.41 eV, 129% of their mean size (0.04 eV without RPBE)"}, "reaction_energy_eV": {"rev-vdW-DF2": 0.16, "r²SCAN+rVV10": 0.14, "optB88-vdW": 0.15, "RPBE": 0.5, "range": "0.36 eV, 152% of their mean size (0.02 eV without RPBE)", "signs": "agree"}, "rates": {"about": "By transition-state theory, at kT/h over the highest in free energy of the top and the two sides, with no tunnelling, diffusion or count of equivalent paths. Where two fragments meet, a constant is per site, and is to be multiplied by both coverages. The adsorbate's atoms vibrate harmonically on a rigid slab, with imaginary modes and those under 50 cm⁻¹ raised to that, which understates the entropy of what is loosely bound.", "°C": [200, 300, 400], "forward": {"rev-vdW-DF2_zero_point_change_to_the_top_eV": -0.01, "rev-vdW-DF2_prefactor_over_the_top_at_300_°C_per_s": "1.5e+12", "log10_rate_constant_per_s": {"rev-vdW-DF2": [9.9, 10.3, 10.6], "r²SCAN+rVV10": [10.1, 10.4, 10.7], "optB88-vdW": [9.7, 10.1, 10.5], "RPBE": [5.8, 6.9, 7.7], "range": [4.3, 3.5, 3.0], "range_without_RPBE": [0.4, 0.3, 0.2]}}, "backward": {"rev-vdW-DF2_zero_point_change_to_the_top_eV": -0.01, "rev-vdW-DF2_prefactor_over_the_top_at_300_°C_per_s": "1.9e+12", "log10_rate_constant_per_s": {"rev-vdW-DF2": [11.6, 11.8, 11.8], "r²SCAN+rVV10": [11.6, 11.7, 11.8], "optB88-vdW": [11.4, 11.6, 11.7], "RPBE": [11.2, 11.4, 11.5], "range": [0.4, 0.4, 0.3], "range_without_RPBE": [0.2, 0.2, 0.1]}}}, "in_rev-vdW-DF2": {"apart": {"PtI*": "Pt to 2 Pt and 2 Si", "Pt*": "Pt to 4 Pt and 2 Si", "I*": "I to 1 Si"}, "along_the_path": {"before": {"eV_against_the_top_on_the_structures_mesh": -0.15, "parting_Pt1–I2_Å": 2.73, "bonded": "Pt to 4 Pt and 2 Si; I to 1 Si"}, "top": {"eV_against_the_top_on_the_structures_mesh": 0.0, "parting_Pt1–I2_Å": 3.5, "bonded": "Pt to 4 Pt and 2 Si; I to 1 Si"}, "after": {"eV_against_the_top_on_the_structures_mesh": -0.13, "parting_Pt1–I2_Å": 4.72, "bonded": "Pt to 4 Pt and 2 Si; I to 1 Si"}}, "at_the_top": {"bonds_to_the_slab_Å": {"Pt1–Si(s)": [2.27, 2.42], "Pt1–Pt(s)": [2.79, 2.89, 2.9, 2.97], "I2–Si(s)": [2.53]}, "bader_charge_e": -1.15, "bader_charges_e": {"Pt1": -0.77, "I2": -0.37}, "work_function_eV": {"clean": 5.07, "with_it": 5.05}, "d_band_centre_of_the_bonded_atoms_when_clean_eV": -3.4, "largest_move_of_a_slab_atom_Å": 0.33, "wavenumbers_cm-1": "32i 39 64 102 127 129", "structure_Å": "Pt1 0.00 0.00 0.54; I2 2.48 -1.63 2.39; Si(s) -0.05 -0.09 -1.89; Pt(s) 0.83 -2.29 -1.16; Pt(s) 0.21 2.29 -1.22; Pt(s) 2.33 0.19 -0.99; Pt(s) -2.06 -1.35 -0.99; Si(s) -1.97 1.07 0.23; Si(s) 3.06 -1.96 -0.05"}}, "run_times": ["a search for a fragment's poses with the learned potential PET-MAD (98 atoms): 141 s on 16 vCPUs (Intel Xeon).", "a search for a step's saddles with the learned potential PET-MAD (98 atoms): 416 s on 16 vCPUs (AMD EPYC).", "rev-vdW-DF2 search for a saddle and its ends in our DFT code, with the learned potential PET-MAD choosing the steps, 2 runs (98 atoms): 636 to 1,170 s each on 16 vCPUs (AMD EPYC, Intel Xeon).", "rev-vdW-DF2 relaxation of a slab in our DFT code (96 atoms): 43 s on 16 vCPUs (AMD EPYC).", "rev-vdW-DF2 single point on a slab in our DFT code, with a search for lower electronic states, 3 runs (96 to 98 atoms): 25 to 956 s each on 16 vCPUs (AMD EPYC, Intel Xeon).", "r²SCAN+rVV10 single point on a slab in our DFT code, with a search for lower electronic states, 2 runs (96 to 98 atoms): 137 to 180 s each on 16 vCPUs (AMD EPYC).", "optB88-vdW single point on a slab in our DFT code, with a search for lower electronic states, 2 runs (96 to 98 atoms): 42 to 52 s each on 16 vCPUs (AMD EPYC).", "RPBE single point on a slab in our DFT code, with a search for lower electronic states, 2 runs (96 to 98 atoms): 25 to 34 s each on 16 vCPUs (AMD EPYC).", "searches for saddles and their ends with a learned potential, and not DFT (98 atoms): 13 s on one shared H100.", "rev-vdW-DF2 force constants of an adsorbate by finite differences in our DFT code (98 atoms): 236 s on 16 vCPUs (AMD EPYC)."]}